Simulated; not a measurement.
{"formula": "SrSc2In2", "space_group": "P4/mbm", "property": "a calculation that gave no result", "of": {"calculation": "magnetocrystalline anisotropy", "settings": {"functional": "r2SCAN", "self-consistent": false}}, "method": {"name": "magnetocrystalline anisotropy, for the crystal as relaxed in r²SCAN", "program": "dft"}, "notes": ["The remaining notes are on the crystal's structure and ground state.", "r²SCAN can give a metal moments that are too large, or that the real one lacks, and can choose the wrong order."], "caution": "The crystal's structure or ground state is in some doubt; see the notes after the results.", "structure": {"cell": {"a": 8.957, "c": 3.263}, "sites": [["Sr", "2a", 0, 0, 0], ["Sc", "4g", 0.1195, 0.6195, 0], ["In", "4h", 0.3242, 0.8242, 0.5]], "relaxed_in": "r²SCAN", "starting_structure": "a calculated one from the Alexandria database"}, "ground_state": {"method": "r²SCAN", "program": "dft", "energy_above_hull_meV_per_atom": 92, "magnetic_order": "ferromagnetic", "kind_of_order_is_decided_in_this_method": false}, "notes_on_the_results": {"notes": ["The anisotropy is not settled, since the spins' response to spin–orbit coupling could not be solved.", "The remaining notes are on the crystal's structure and ground state.", "The magnetic order is undecided, since the lowest states are too close to rank with confidence."]}, "run_times": {"this_calculation": ["r²SCAN single point with force-theorem magnetic anisotropy, stopped by an error (10 atoms, 162 k-points, spin-polarised): 42 s on 16 vCPUs (Intel Xeon)."]}}